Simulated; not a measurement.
{"formula": "Sr4AlTaO8", "space_group": "Cmmm", "property": "lattice thermal conductivity", "of": {"temperature_K": 600}, "method": {"name": "the phonons' Boltzmann equation with three-phonon, four-phonon and isotope scattering, and wave-like tunnelling between branches, on forces from r²SCAN", "program": "The DFT code, phono3py 4.13 and FourPhonon 1.3, with our own scripts for the force constants", "known_error": "In our test of r²SCAN near 300 K on 7 crystals with such strongly damped phonons, it was typically a factor of 1.4 from the measured value, and mostly too low."}, "notes": ["The crystal is taken as perfectly ordered, and any mixing of its elements on one kind of site, as in a solid solution, would usually lower the conductivity, and greatly if their masses differ widely.", "The conductivity is a mean over directions, for the perfect lattice as it is at 0 K, whether or not that survives to this temperature.", "The force constants were fitted to the forces in 100 randomly displaced supercells, with Born charges found by perturbation theory with r²SCAN.", "The strongest bonds set the cubic forces' share, which says little of a loosely held atom.", "The carriers' medians are weighted by the heat that each mode carries, and that of the free path needn't be the product of the other two. These medians follow whichever modes still carry the heat, so more scattering can raise them.", "Branches are counted from the lowest at each wavevector.", "The phonons' mesh has 486 wavevectors, and a listed mode's share of the heat is that of all its equivalent wavevectors together. The modes nearest Γ also stand for the longer waves that the mesh misses, so their shares, and those of the lowest frequencies, depend on the mesh. The four-phonon rates are sampled at random, so the lifetime and share of a mode that is scattered mostly that way can be far off.", "Tunnelling between branches is in the conductivity, and is left out of the shares of the heat and of the medians.", "An element's sites are numbered in the order in which the structure lists them.", "Wavevectors q are in the reciprocal axes of the conventional cell. After ≡ comes the shortest equivalent one.", "The values leave out spin–orbit coupling.", "The remaining notes are on the crystal's structure and ground state.", "In a wide-gap oxide of Ti, V, Nb, Ta, Mo or W, the gap in r²SCAN is typically 0 to 15% below the measured edge of absorption, by our tests."], "caution": "Some of these results are doubtful; see the notes after them.", "values": {"conductivity_W_per_m_K": 3.2, "conductivity_by_axis_W_per_m_K": {"a": 3.5, "b": 2.8, "c": 3.4}, "isotopically_pure_conductivity_W_per_m_K": 3.2, "conductivity_in_100_nm_grains_W_per_m_K": 2.7, "conductivity_by_axis_within_one_100_nm_grain_W_per_m_K": {"a": 2.9, "b": 2.3, "c": 2.9}, "frequency_below_which_heat_is_carried_in_100_nm_grains_cm-1": {"50%": 81, "90%": 419}, "percent_of_heat_by_the_lowest_three_branches_in_100_nm_grains": 55, "lattice_thermal_diffusivity_mm2_per_s": 1.1, "isochoric_heat_capacity_MJ_per_m3_K": 2.88, "heat_carriers": {"median_free_path_nm": 15, "median_speed_km_per_s": 3.2, "median_lifetime_ps": 4.7, "percent_of_heat_capacity_that_carries_half_the_heat": 0.71}, "frequency_below_which_heat_is_carried_cm-1": {"50%": 68, "90%": 376}, "percent_of_heat_by_frequency_cm-1": {"0 to 50": 30, "50 to 100": 34, "100 to 150": 8, "150 to 200": 7, "200 to 250": 4, "250 to 300": 3, "300 to 350": 2, "350 to 400": 3, "400 to 450": 3, "450 to 500": 1, "over 500": 5}, "percent_of_heat_by_branch": {"1": 23, "2": 21, "3": 20, "4": 1, "5": 1, "6": 1, "7 to 42": 34}, "modes_that_carry_the_most_heat": [{"branch": 3, "at": "q = (1/9, 1/3, 1/9)", "equivalent_wavevectors": 8, "frequency_cm-1": 79, "speed_km_per_s": 5.6, "lifetime_ps": 5.9, "percent_of_heat": 3.8}, {"branch": 3, "at": "q = (1/9, 1/3, 0)", "equivalent_wavevectors": 4, "frequency_cm-1": 68, "speed_km_per_s": 5.7, "lifetime_ps": 7.4, "percent_of_heat": 2.9}, {"branch": 2, "at": "q = (0, 1/3, 0)", "equivalent_wavevectors": 2, "frequency_cm-1": 30, "speed_km_per_s": 3.2, "lifetime_ps": 34, "percent_of_heat": 2.8}, {"branch": 3, "at": "q = (0, 1/3, 1/9)", "equivalent_wavevectors": 4, "frequency_cm-1": 68, "speed_km_per_s": 5.8, "lifetime_ps": 6.5, "percent_of_heat": 2.6}, {"branch": 1, "at": "q = (1/9, 0, 1/9)", "equivalent_wavevectors": 4, "frequency_cm-1": 34, "speed_km_per_s": 3.5, "lifetime_ps": 20, "percent_of_heat": 2.6}, {"branch": 1, "at": "q = (1/9, 0, 0)", "equivalent_wavevectors": 2, "frequency_cm-1": 23, "speed_km_per_s": 3.4, "lifetime_ps": 38, "percent_of_heat": 2.5}, {"branch": 3, "at": "q = (1/9, 0, 1/9)", "equivalent_wavevectors": 4, "frequency_cm-1": 60, "speed_km_per_s": 5.9, "lifetime_ps": 6.8, "percent_of_heat": 2.4}, {"branch": 1, "at": "q = (0, 0, 1/9)", "equivalent_wavevectors": 2, "frequency_cm-1": 24, "speed_km_per_s": 3.5, "lifetime_ps": 33, "percent_of_heat": 2.3}], "heat_capacity_weighted_anharmonic_linewidth_percent_of_frequency": 5.3, "cubic_forces_at_classical_thermal_displacements_percent_of_harmonic": 19, "four_phonon_percent_of_heat_carrying_phonons_scattering": 15, "tunnelling_percent_of_conductivity": 20}, "structure": {"cell": {"a": 5.476, "b": 12.657, "c": 5.464}, "sites": [["Sr", "4i", 0, 0.3502, 0], ["Sr", "4j", 0, 0.1448, 0.5], ["Al", "2a", 0, 0, 0], ["Ta", "2c", 0.5, 0, 0.5], ["O", "4i", 0, 0.1555, 0], ["O", "4j", 0, 0.3405, 0.5], ["O", "8o", 0.2461, 0, 0.2469]], "relaxed_in": "r²SCAN", "starting_structure": "a guess, made by putting other elements into another crystal's structure, and relaxing or resizing it with learned potentials"}, "ground_state": {"method": "r²SCAN", "program": "dft", "energy_above_hull_meV_per_atom": 0, "magnetic_order": "none"}, "notes_on_the_results": {"notes": ["The conductivity would be 16% higher without four-phonon scattering, and 1% lower in the relaxation-time approximation.", "Our own correction for the longest sound waves, which phono3py's mesh samples poorly, gives 12% of the conductivity.", "The grains' walls are taken to scatter every phonon. The conductivity in grains includes 0.65 W/(m K) of tunnelling, which was calculated again with the walls' scattering added to the modes' widths. The values by axis within one grain include tunnelling.", "Tunnelling isn't calculated again for the mean values without four-phonon scattering and with one isotope of each element, but is held at 0.65 W/(m K).", "By the fitted force constants, the lowest optical mode at Γ is 100 cm⁻¹, moving the atoms mostly along c, with 77% of its kinetic energy on Sr (77% on Sr2) and 23% on O (10% on O1); and the lowest mode of the waves that double the cell, at the zone-boundary point q = (1, 0, 0) ≡ (0, 1, 0), is 68 cm⁻¹, moving the atoms mostly along a, with 42% of its kinetic energy on Sr (28% on Sr2 and 15% on Sr1), 37% on Ta and 17% on O (11% on O3). A mode can be low because its atoms are heavy, so these shares needn't show which atom is held most loosely.", "At 600 K its phonons are strongly damped. Heat then also shifts their frequencies, which is left out, and can change the value by a third or more.", "A separate calculation of its harmonic spectrum, by frozen waves, found no imaginary mode at its own wavevectors."]}, "run_times": {"this_property": ["Drawing of randomly displaced supercells: 2 s on 4 vCPUs (AMD EPYC).", "r²SCAN single point, 58 runs: from 7 s (70 atoms, 4 k-points) to 15 s (56 atoms, 2×2×2 k-mesh) on 16 vCPUs, summing to 10 min.", "r²SCAN single point, 46 runs: from 11 s (42 atoms, 4 k-points) to 27 s (70 atoms, 3 k-points) on 4 vCPUs (AMD EPYC), summing to 14 min.", "r²SCAN DFPT permittivity and Born charges with their ground state (14 atoms, 75 k-points, further k-points of its own for the field's response): 11 s on 16 vCPUs (AMD EPYC).", "phono3py and FourPhonon, phonon Boltzmann transport with three-phonon scattering and randomly sampled four-phonon processes, after a fit of force constants to given forces (14 atoms, 486 three-phonon q-points): 3.9 min on 16 vCPUs (Intel Xeon).", "Together these used 4.7 vCPU-hours."]}}